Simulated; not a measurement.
{"formula": "Ba2Ti3O8", "space_group": "C2/m", "property": "electric field gradients and quadrupole couplings", "method": {"name": "r²SCAN", "program": "dft", "known_error": "In our tests on 74 crystals, 83 quadrupole couplings of various elements lay typically 10% from the measured ones, and within 25% four times in five, though small ones can be far off."}, "notes": ["The gradients are for atoms at rest. Vzz is the tensor's principal value of largest size. A coupling is the size of eQVzz/h, for the isotope's tabulated quadrupole moment Q (Stone, IAEA, INDC(NDS)-0833, 2021). A site's number counts its element's sites in the structure's order.", "The remaining notes are on the crystal's structure and ground state.", "In a wide-gap oxide of Ti, V, Nb, Ta, Mo or W, the gap in r²SCAN is typically 0 to 15% below the measured edge of absorption, by our tests."], "caution": "Some of these results are doubtful; see the notes after them.", "structure": {"cell": {"a": 12.451, "b": 6.184, "c": 5.179, "beta": 109.71}, "sites": [["Ba", "4i", 0.2776, 0, 0.8266], ["Ti", "2a", 0, 0, 0], ["Ti", "4h", 0, 0.264, 0.5], ["O", "4i", 0.09, 0, 0.3957], ["O", "4i", 0.4026, 0, 0.5192], ["O", "8j", 0.0881, 0.2157, 0.8802]], "relaxed_in": "r²SCAN", "starting_structure": "a calculated one from the Alexandria database"}, "values": {"sites": {"Ba": {"Vzz_1e21_V_per_m2": -22.7, "asymmetry": 0.31, "isotope": "137Ba", "quadrupole_coupling_size_MHz": 129, "highest_NQR_line_MHz": 65.8}, "Ti1": {"Vzz_1e21_V_per_m2": -4.13, "asymmetry": 0.59, "Vzz_axis": "at 49° to its shortest bond (to O)", "isotope": "49Ti", "quadrupole_coupling_size_MHz": 24.6, "highest_NQR_line_MHz": 5.09}, "Ti2": {"Vzz_1e21_V_per_m2": -5.95, "asymmetry": 0.91, "Vzz_axis": "towards a neighbouring O", "isotope": "49Ti", "quadrupole_coupling_size_MHz": 35.5, "highest_NQR_line_MHz": 6.94}, "O1": {"Vzz_1e21_V_per_m2": -2.79, "asymmetry": 0.9, "isotope": "17O", "quadrupole_coupling_size_MHz": 1.73, "highest_NQR_line_MHz": 0.464}, "O2": {"Vzz_1e21_V_per_m2": -2.05, "asymmetry": 0.75, "isotope": "17O", "quadrupole_coupling_size_MHz": 1.27, "highest_NQR_line_MHz": 0.351}, "O3": {"Vzz_1e21_V_per_m2": -2.26, "asymmetry": 0.23, "isotope": "17O", "quadrupole_coupling_size_MHz": 1.4, "highest_NQR_line_MHz": 0.415}}}, "ground_state": {"method": "r²SCAN", "program": "dft", "energy_above_hull_meV_per_atom": 77, "magnetic_order": "none"}, "notes_on_the_results": {"notes": ["Where the asymmetry is near 1, Vzz's sign and axis say little."]}, "run_times": {"this_property": ["r²SCAN single point with electric field gradients (13 atoms, 192 k-points): 15 s on 4 vCPUs (AMD EPYC)."]}}